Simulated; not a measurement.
{"formula": "KAsH", "space_group": "C2/m", "property": "refractive index and optical absorption", "method": {"name": "r²SCAN by independent particles, moved to HSE06's gap, without excitons, local fields, phonons or spin–orbit coupling", "program": "dft", "known_error": "In our tests on 54 crystals with direct gaps over 1.2 eV, it missed the refractive index measured below the gap by 3% on average, while Abbe numbers were about a quarter too high, and absorption near the edge was often only half the measured."}, "notes": ["Local fields, which are strong in a molecule or a molecular ion, would lower the index most along its bonds, and can halve the birefringence.", "Coordinates of k are in the reciprocal axes of the conventional cell."], "caution": "Some of these results are doubtful; see the notes after them.", "values": {"refractive_index_at_long_wavelengths": 2.19, "electronic_permittivity": 4.81, "refractive_index_at_589_nm": 2.3, "refractive_index_at_589_nm_by_polarisation": {"along b": 2.04, "at 28° from c": 2.13, "at 32° from a": 2.68}, "birefringence_at_long_wavelengths": 0.34, "birefringence_at_589_nm": 0.641, "abbe_number": null, "onset_of_direct_absorption_at_1_per_μm_eV": 1.03, "onset_above_band_gap_eV": 0.18, "onset_of_direct_absorption_at_10_per_μm_eV": 2.66, "direct_absorption_at_589_nm_per_μm": 3.5, "efficiency_of_an_ideal_solar_cell_0.5_μm_thick_by_direct_absorption_percent": 21.2}, "structure": {"cell": {"a": 11.686, "b": 5.191, "c": 4.627, "beta": 93.26}, "sites": [["K", "4i", 0.1259, 0, 0.2241], ["As", "4i", 0.4183, 0, 0.3141], ["H", "4i", 0.3318, 0, 0.5537]], "relaxed_in": "r²SCAN", "starting_structure": "a calculated one from the Alexandria database"}, "ground_state": {"method": "r²SCAN", "program": "dft", "energy_above_hull_meV_per_atom": 21, "magnetic_order": "none"}, "notes_on_the_results": {"notes": ["Every transition is moved up by 0.38 eV, which makes the least direct gap 1.01 eV, as in HSE06. The band gap in HSE06 is 0.85 eV, and without phonons nothing is absorbed between the two.", "The transition across r²SCAN's least direct gap, at a point near k = (0.84, 0, 0.08), is weak: its Kane energy 2|p|²/m is 0.37 eV, as a mean over polarisations. The first transition at that point whose mean Kane energy is 1 eV or more lies 2.82 eV higher.", "Some polarisation reaches 1 per μm at 1.01 eV, and at 2.17 eV all of them do, a spread of 1.16 eV. The first polarisation lies along b and the last at 32° from c, 90° apart.", "Up to 8 eV, the mean ε₂, smoothed by 0.1 eV, has 6 peaks, of which the lowest in energy and the most prominent are 0.70 at 1.2 eV, 1.6 at 2.7 eV, 8.0 at 4.8 eV and 5.6 at 7.5 eV.", "Light of 589 nm lies above the direct gap, so the index there is the real part of a complex one, which we haven't tested and which can change fast with the wavelength. The mean index rises by 0.1090 from 656 to 486 nm, for an Abbe number of 11.9, which doesn't count, since the crystal absorbs at or near those wavelengths.", "Sunlight (AM1.5G) offers 52.4 mA/cm² above the band gap of 0.85 eV, of which a film 500 nm thick on a mirror, with no reflection at its front, absorbs 41.6 by direct transitions. With only the radiative loss of a perfect absorber with that gap, a film's efficiency would be 21.2%.", "The onsets share the error of HSE06's gap. In our tests on 27 semiconductors to which it gave under 1 eV, HSE06 missed the measured gap by 0.2 eV on average.", "The remaining notes are on the crystal's structure and ground state.", "The crystal's relaxation began in space group P-1 with 6 atoms in the primitive cell, and ended within 0.03 Å of the higher symmetry of space group C2/m.", "In r²SCAN, a gap as narrow as this crystal's is often half the real one, or less."]}, "run_times": {"this_property": ["HSE06 single point with band energies (6 atoms, 144 k-points, bands at 2 k-points): 30 s on 16 vCPUs (Intel Xeon).", "r²SCAN single point with independent-particle optics (6 atoms, 240 k-points, 120-point k-mesh for the optics, 52 bands, k·p interpolation between the k-points): 44 s on 4 vCPUs (Intel Xeon).", "r²SCAN single point with independent-particle optics (6 atoms, 240 k-points, 1 k-point for the optics, 10 empty bands): 30 s on 4 vCPUs (Intel Xeon).", "Together these used 13 vCPU-minutes."]}}